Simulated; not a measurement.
{"formula": "GeIrTe", "space_group": "P2_1/c", "property": "Seebeck coefficient against doping and temperature", "of": {"carriers": "electrons"}, "method": {"name": "Boltzmann equation at a constant relaxation time, on r²SCAN's bands with spin–orbit coupling", "program": "The DFT code and BoltzTraP2 26.3.1", "known_error": "In our tests on 18 doped crystals with gaps under 1 eV in r²SCAN, it missed 76 measured coefficients by 24 μV/K in the median, and nine in ten by under 100."}, "notes": ["BoltzTraP2 interpolated the bands from 567 k-points that symmetry leaves distinct, and misses further points near the edges by about 2 meV.", "Each mass is that of one parabolic band with as many electrons and the same conductivity or Seebeck coefficient. Those are of the electrons alone, and count the undoped crystal's own among them.", "The values without an axis are for grains of all orientations side by side. In so low a symmetry the axes are the conductivity's principal ones, which are found anew at each doping and temperature.", "While one sign of carrier conducts, the coefficient depends on how the relaxation time changes with energy, and not on its length. The second set of values has scattering in proportion to the density of states, which in doped crystals missed measurements by more, nearly always falling short, and sometimes had the wrong sign.", "Doping only moves the Fermi level in the static crystal's bands, which is crude at 10²¹ per cm³. Phonon drag and polarons are left out, and whether the crystal can be so doped or so heated isn't calculated."], "caution": "Some of these results are doubtful; see the notes after them.", "values": {"net_doping_per_cm3": [1e+18, 1e+19, 1e+20, 1e+21], "seebeck_coefficient_microvolt_per_K": {"300 K": [-430, -250, -154, -93], "600 K": [-651, -456, -285, -145], "900 K": [-366, -538, -352, -177]}, "seebeck_coefficient_with_scattering_by_density_of_states_microvolt_per_K": {"300 K": [-334, -148, -19, -10], "600 K": [-474, -279, -107, -27], "900 K": [-325, -374, -191, -64]}, "seebeck_coefficient_by_axis_microvolt_per_K": {"best conducting": {"300 K": [-419, -237, -164, -83], "600 K": [-653, -458, -283, -136], "900 K": [-160, -534, -347, -169]}, "second": {"300 K": [-441, -261, -140, -105], "600 K": [-628, -434, -265, -168], "900 K": [-427, -546, -365, -195]}, "third": {"300 K": [-435, -253, -161, -94], "600 K": [-676, -482, -311, -131], "900 K": [-553, -532, -346, -164]}}, "conductivity_over_relaxation_time_1e18_per_ohm_m_s": {"300 K": [0.053, 0.51, 4.3, 31], "600 K": [0.037, 0.37, 3.4, 27], "900 K": [0.046, 0.28, 2.7, 24]}, "conductivity_over_relaxation_time_by_axis_1e18_per_ohm_m_s": {"best conducting": {"300 K": [0.065, 0.61, 5.1, 38], "600 K": [0.043, 0.42, 4.0, 31], "900 K": [0.05, 0.32, 3.1, 26]}, "second": {"300 K": [0.057, 0.56, 4.7, 29], "600 K": [0.039, 0.38, 3.4, 27], "900 K": [0.049, 0.27, 2.7, 24]}, "third": {"300 K": [0.039, 0.38, 3.1, 28], "600 K": [0.03, 0.3, 2.9, 24], "900 K": [0.038, 0.25, 2.4, 20]}}, "undoped_seebeck_coefficient_microvolt_per_K": {"600 K": 189, "900 K": 135}, "undoped_seebeck_coefficient_with_scattering_by_density_of_states_microvolt_per_K": {"600 K": -86, "900 K": 42}, "undoped_seebeck_coefficient_by_axis_microvolt_per_K": {"best conducting": {"600 K": 493, "900 K": 342}, "second": {"600 K": 26, "900 K": 43}, "third": {"600 K": -368, "900 K": -175}}, "undoped_conductivity_over_relaxation_time_1e18_per_ohm_m_s": {"600 K": 0.00083, "900 K": 0.039}, "undoped_conductivity_over_relaxation_time_by_axis_1e18_per_ohm_m_s": {"best conducting": {"600 K": 0.0012, "900 K": 0.054}, "second": {"600 K": 0.00079, "900 K": 0.039}, "third": {"600 K": 0.00045, "900 K": 0.025}}, "undoped_carriers_of_each_sign_per_cm3": {"600 K": 9000000000000000.0, "900 K": 5.6e+17}, "fermi_level_above_the_conduction_band_bottom_eV": {"300 K": [-0.06, 0.01, 0.1, 0.22], "600 K": [-0.21, -0.09, 0.04, 0.19], "900 K": [-0.4, -0.24, -0.05, 0.15]}, "conductivity_mass_in_electron_masses": {"300 K": [0.53, 0.55, 0.65, 0.9], "600 K": [0.76, 0.77, 0.82, 1.0], "900 K": [1.0, 1.0, 1.0, 1.2]}, "seebeck_mass_in_electron_masses": {"300 K": [0.61, 0.68, 1.4, 3.3], "600 K": [1.7, 1.7, 2.1, 2.9], "900 K": [2.3, 2.3, 2.4, 2.6]}, "highest_power_factor_over_relaxation_time_1e10_W_per_m_K2_s": {"300 K": 28, "600 K": 57, "900 K": 73}, "doping_at_that_power_factor_per_cm3": {"300 K": 8e+20, "600 K": 1e+21, "900 K": 1e+21}, "seebeck_coefficient_at_that_power_factor_microvolt_per_K": {"300 K": -103, "600 K": -147, "900 K": -177}, "gap_of_these_bands_eV": 0.94}, "structure": {"cell": {"a": 6.438, "b": 6.381, "c": 6.502, "beta": 114.48}, "sites": [["Ge", "4e", 0.1467, 0.1492, 0.3328], ["Ir", "4e", 0.2194, 0.0087, 0.7076], ["Te", "4e", 0.3404, 0.6218, 0.6352]], "relaxed_in": "r²SCAN", "starting_structure": "a calculated one from the Alexandria database"}, "ground_state": {"method": "r²SCAN", "program": "dft", "energy_above_hull_meV_per_atom": 0, "magnetic_order": "none"}, "notes_on_the_results": {"notes": ["The undoped crystal's own electrons and holes change the coefficient by 10 μV/K or more up to 10¹⁸ per cm³ at 900 K, and the second set's often at heavier doping and lower temperature too. Those values hang on the gap, and on giving electrons and holes the same relaxation time. r²SCAN usually makes a gap too narrow. HSE06 gives these bands a gap of 1.32 eV.", "The bands have a gap of 0.94 eV, against a gap of 0.94 eV without spin–orbit coupling.", "Within 0.3 eV of their bottom, the conduction bands have minima at the zone-boundary point k = (0.5, 0.5, −0.5) (one valley), at the zone-boundary point k = (0.5, 0.5, −0.5) (one valley, 0.10 eV higher), at a point near k = (0.23, 0.45, 0.22) (2 valleys, 0.17 eV higher), at Γ (one valley, 0.20 eV higher) and further off at other points. Here k is in the reciprocal axes of the conventional cell. Valleys with a barrier of under 15 meV between them count as one.", "The undoped values hang on the gap, and the coefficient above all on the assumption that electrons and holes have the same relaxation time. At 600 K the two sets disagree even in its sign, so the bands alone don't settle it. At 600 K they hold only for a perfect crystal, since a real one's defects can outnumber so few carriers. At 300 K the gap is too wide for the sums to give them.", "The highest power factor is sought among the dopings of 10¹⁷ to 10²¹ per cm³ that give the coefficient the carriers' own sign, and leave the Fermi level within 0.5 eV of the gap. At 900 K it is still rising at one of those limits.", "The remaining notes are on the crystal's structure and ground state.", "Learned potentials relaxed some other structures of this formula and put them higher, and DFT didn't calculate them, so one may still be lower.", "Without spin–orbit coupling, a narrow gap in r²SCAN of a compound of Sb, Te, Hg or Tl can be too wide as well as too narrow."]}, "run_times": {"this_property": ["r²SCAN+SOC single point with band energies, 5 runs (12 atoms, 72 k-points): from 26 s (bands at 60 k-points) to 66 s (bands at 142 k-points) on 16 vCPUs (AMD EPYC), summing to 4.3 min.", "BoltzTraP2, band interpolation and Boltzmann transport (12 atoms, 10 bands, 567 irreducible k-points): 7 s on 4 vCPUs (Intel Xeon).", "BoltzTraP2, band interpolation and search for valleys (12 atoms, 10 bands, 567 irreducible k-points): 5 s on 4 vCPUs (Intel Xeon).", "Together these used 69 vCPU-minutes."]}}